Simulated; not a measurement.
{"formula": "BaPdAgGe2", "space_group": "I-4m2", "property": "electric field gradients and quadrupole couplings", "method": {"name": "r²SCAN", "program": "our DFT code", "known_error": "In our tests on 74 crystals, 83 quadrupole couplings of various elements lay typically 10% from the measured ones, and within 25% four times in five, though small ones can be far off."}, "notes": ["The gradients are for atoms at rest. Vzz is the tensor's principal value of largest size. A coupling is the size of eQVzz/h, for the isotope's tabulated quadrupole moment Q (Stone, IAEA, INDC(NDS)-0833, 2021).", "The gradient at Pd is what is left of large parts that cancel. In our repeats of gradients over 0.3 × 10²¹ V/m² that passed our other checks, our DFT code's and VASP's sizes differed by over a quarter at 3 of 36 sites of Pd and 12 of 55 of Pt."], "caution": "Some of these results are doubtful; see the notes after them.", "values": {"sites": {"Ba": {"Vzz_1e21_V_per_m2": 0.81, "asymmetry": 0.0, "Vzz_axis": "along c (towards a neighbouring Ge)", "isotope": "137Ba", "quadrupole_coupling_size_MHz": 4.62, "highest_NQR_line_MHz": 2.31}, "Pd": {"Vzz_1e21_V_per_m2": 4.12, "asymmetry": 0.0, "isotope": "105Pd", "quadrupole_coupling_size_MHz": 65.7, "highest_NQR_line_MHz": 19.7}, "Ag": {"Vzz_1e21_V_per_m2": 3.64, "asymmetry": 0.0}, "Ge": {"Vzz_1e21_V_per_m2": 6.08, "asymmetry": 0.3, "isotope": "73Ge", "quadrupole_coupling_size_MHz": 28.8, "highest_NQR_line_MHz": 4.77}}}, "structure": {"cell": {"a": 4.613, "c": 10.342}, "sites": [["Ba", "2a", 0, 0, 0], ["Pd", "2c", 0, 0.5, 0.25], ["Ag", "2d", 0, 0.5, 0.75], ["Ge", "4e", 0, 0, 0.3742]], "relaxed_in": "r²SCAN", "starting_structure": "a calculated one from the Alexandria database"}, "ground_state": {"method": "r²SCAN", "program": "our DFT code", "energy_above_hull_meV_per_atom": 67, "magnetic_order": "none"}, "notes_on_the_results": {"notes": ["At Ba, a coarser mesh of k-points changes the gradient by 10%.", "At Pd, Ag and Ge, a coarser mesh of k-points may change the gradient by up to a quarter, or by 0.04 × 10²¹ V/m² where it is small."]}, "run_times": {"this_property": ["Our DFT code, r²SCAN single point with electric field gradients, 2 runs (5 atoms): 34 s (1,728 k-points) and 52 s (3,888 k-points) on 4 vCPUs (AMD EPYC)."]}}